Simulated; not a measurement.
{"step": "BN* → B* + N*", "face": "MnP-type RhSi(011)", "about": "Part of a survey of atoms and small clusters of C, B, Si and P, some with N or O, which a precursor or co-reactant might leave in the thermal atomic layer deposition of RhSi on itself. The slab was cut from the crystal at rev-vdW-DF2's lattice (a = 5.570, b = 3.107, c = 6.393 Å), and is 7.0 Å thick, with its lowest 50% of atoms held and Si outermost. In rev-vdW-DF2 it had the lowest surface energy of 38 endings of 9 low-index faces that aren't polar, each in its smallest cell, at chemical potentials midway between those of the film's equilibria with its two neighbouring solids. In rev-vdW-DF2's tests of this slab with Cl, CO and an adatom, a finer k-mesh than the energies' moved an energy of adsorption by up to 0.02 eV (1.2%), and more held layers by 0.05 eV (3.8%), where the percentages are of those energies' mean size. The film is taken to be this form of the crystal, though it may grow in another, or be amorphous.", "method": "Plane-wave PAW DFT in our DFT code. rev-vdW-DF2 made the structures and vibrations, from starts that learned potentials proposed, and r²SCAN+rVV10, optB88-vdW and RPBE are single points on those structures. optB88-vdW is close kin to rev-vdW-DF2, so their agreement shows little, and RPBE has no dispersion, so it binds large fragments too weakly. A star marks what is adsorbed. Each fragment is alone in its cell on a clean face, where a film that grows is crowded and rough. Energies are electronic, with no zero-point energy unless they say so. The slab is Rh48Si48, with its lowest 48 atoms held, in a cell of 1.58 nm² by 22.5 Å, with a dipole correction. Its k-mesh is 2×2 shifted for structures and 2×2 shifted for energies, which are extrapolated from a Gaussian smearing of 0.2 eV. Each energy had a search for lower electronic states. rev-vdW-DF2's also tested for a magnet, and the other methods have spin only where it found one. Wavenumbers are with the slab held still, so by the reduced mass the stretch of a bond to one of its atoms is too low, by up to about half where that atom is much the lighter. Reactants and products are each at their lowest found, and apart, from runs that aren't among those timed here. Atoms count as bonded within 1.22 times the sum of their covalent radii plus 0.1 Å, and hollows of different stacking aren't told apart.", "search": "The learned potential PET-MAD began 18 scans and 40 guesses with the bonds half made, and refined the lowest, which it also tried at 24 other places. Another learned potential climbed from 32 copies of the lowest tops. DFT tried 3 of the lowest paths, and a lower one may exist. Moves between sites and conformers are taken to be faster than the step. One calculator jumped between all these structures, which is the likely cause of any warning on its trajectory's energy.", "known_errors": ["Against 15 barriers of small molecules on Ru, Rh, Ir and NiAl, derived from measurements (three are those of functionals that match molecular beams, one of them RPBE), the mean absolute error was 0.41 eV (46% of the mean size) in rev-vdW-DF2, 0.50 (55%) in r²SCAN+rVV10, 0.35 (39%) in optB88-vdW and 0.16 (18%) in RPBE. On average rev-vdW-DF2 put the 7 from the gas 0.56 eV (77%) too low, the 5 splittings on the surface 0.29 eV (31%) too low and the 3 recombinations 0.28 eV (22%) too high. In rev-vdW-DF2, 29 differences between them of over 0.2 eV (0.87 on average) were 58% off, and 86% had the right sign. So rev-vdW-DF2 missed our pass mark (0.2 eV and 25%, with differences under 50% off and 85% right in sign). RPBE met it. Trends between faces are barely tested. No measured case had a halogen, a precursor or a large ligand, or was on Mo or a silicide.", "No measured case had B, Si, P, a bare cluster or a C–C scission, and the error in an energy of formation grows with each atom.", "A random 162 steps were searched again on PET-MAD alone, about three times as hard and from another seed. In rev-vdW-DF2 its top was over 0.1 eV lower (about 14% of a typical barrier) in 24, and that much higher in 11. Only 10 of the lower ones were converged saddles that lead to the products, and those were at most 0.5 eV lower.", "As a test of the program alone, VASP made r²SCAN+rVV10 single points on the same structures for 1099 steps of smaller fragments without spin. Its barriers differed from our DFT code's by a mean 0.004 eV (0.6% of their mean size), and by at most 0.03."], "outcome": "The top is a saddle that was converged on DFT's forces, with a negative curvature along its mode. DFT relaxations from its two sides gave the structures before and after it. Those could stop at 0.05 eV/Å, so either may be a shelf and no true minimum.", "top_above_the_reactants_eV": {"rev-vdW-DF2": 2.79, "r²SCAN+rVV10": 2.95, "optB88-vdW": 2.87, "RPBE": 2.76, "range": "0.19 eV, 7% of their mean size (0.16 eV without RPBE)"}, "reaction_energy_eV": {"rev-vdW-DF2": 2.08, "r²SCAN+rVV10": 2.1, "optB88-vdW": 2.13, "RPBE": 1.98, "range": "0.15 eV, 7% of their mean size (0.05 eV without RPBE)", "signs": "agree"}, "rates": {"about": "By transition-state theory, at kT/h over the highest in free energy of the top and the two sides, with no tunnelling, diffusion or count of equivalent paths. Where two fragments meet, a constant is per site, and is to be multiplied by both coverages. The adsorbate's atoms vibrate harmonically on a rigid slab, with imaginary modes and those under 50 cm⁻¹ raised to that, which understates the entropy of what is loosely bound.", "°C": [200, 300, 400], "forward": {"rev-vdW-DF2_zero_point_change_to_the_top_eV": -0.06, "rev-vdW-DF2_prefactor_over_the_top_at_300_°C_per_s": "4.5e+12", "log10_rate_constant_per_s": {"rev-vdW-DF2": [-16.4, -11.3, -7.7], "r²SCAN+rVV10": [-18.1, -12.7, -8.9], "optB88-vdW": [-17.3, -12.0, -8.3], "RPBE": [-16.1, -11.0, -7.5], "range": [2.0, 1.7, 1.4], "range_without_RPBE": [1.7, 1.4, 1.2]}}, "backward": {"rev-vdW-DF2_zero_point_change_to_the_top_eV": -0.04, "rev-vdW-DF2_prefactor_over_the_top_at_300_°C_per_s": "7.9e+12", "log10_rate_constant_per_s": {"rev-vdW-DF2": [5.7, 7.0, 7.9], "r²SCAN+rVV10": [4.2, 5.8, 6.9], "optB88-vdW": [5.3, 6.7, 7.6], "RPBE": [5.0, 6.4, 7.4], "range": [1.5, 1.2, 1.0], "range_without_RPBE": [1.5, 1.2, 1.0]}}}, "in_rev-vdW-DF2": {"apart": {"BN*": "B to 2 Rh; N to 1 Si", "B*": "B to 2 Rh and 2 Si", "N*": "N to 2 Rh and 2 Si"}, "along_the_path": {"before": {"eV_against_the_top_on_the_structures_mesh": -1.87, "parting_B1–N2_Å": 1.36, "bonded": "B to 2 Rh; N to 1 Rh and 1 Si"}, "top": {"eV_against_the_top_on_the_structures_mesh": 0.0, "parting_B1–N2_Å": 2.24, "bonded": "B to 2 Rh and 2 Si; N to 2 Rh and 1 Si"}, "after": {"eV_against_the_top_on_the_structures_mesh": -0.12, "parting_B1–N2_Å": 2.73, "bonded": "B to 2 Rh and 2 Si; N to 2 Rh and 1 Si"}}, "at_the_top": {"bonds_to_the_slab_Å": {"B1–Si(s)": [2.03, 2.19], "B1–Rh(s)": [2.11, 2.18], "N2–Si(s)": [1.76], "N2–Rh(s)": [2.11, 2.18]}, "bader_charge_e": -1.64, "bader_charges_e": {"B1": -0.35, "N2": -1.29}, "work_function_eV": {"clean": 4.84, "with_it": 4.98}, "d_band_centre_of_the_bonded_atoms_when_clean_eV": -2.06, "largest_move_of_a_slab_atom_Å": 0.38, "wavenumbers_cm-1": "153i 330 364 375 536 564", "structure_Å": "B1 0.00 0.00 0.50; N2 1.21 -1.85 0.87; Si(s) -0.33 -0.65 -1.57; Rh(s) -0.04 1.75 -0.79; Rh(s) 1.87 -0.25 -0.45; Si(s) -1.96 0.48 0.32; Rh(s) 0.43 -2.86 -0.81; Si(s) 2.75 -2.53 0.36"}}, "run_times": ["a search for a fragment's poses with the learned potential PET-MAD (98 atoms): 150 s on 16 vCPUs (AMD EPYC).", "a search for a step's saddles with the learned potential PET-MAD (98 atoms): 359 s on 16 vCPUs (Intel Xeon).", "rev-vdW-DF2 search for a saddle and its ends in our DFT code, with the learned potential PET-MAD choosing the steps, 2 runs (98 atoms): 836 to 2,084 s each on 16 vCPUs (AMD EPYC, Intel Xeon).", "rev-vdW-DF2 relaxation of a slab in our DFT code (96 atoms): 34 s on 16 vCPUs (AMD EPYC).", "rev-vdW-DF2 single point on a slab in our DFT code, with a search for lower electronic states, 3 runs (96 to 98 atoms): 20 to 259 s each on 16 vCPUs (AMD EPYC).", "r²SCAN+rVV10 single point on a slab in our DFT code, with a search for lower electronic states, 2 runs (96 to 98 atoms): 98 to 298 s each on 16 vCPUs (AMD EPYC, Intel Xeon).", "optB88-vdW single point on a slab in our DFT code, with a search for lower electronic states, 2 runs (96 to 98 atoms): 34 to 41 s each on 16 vCPUs (AMD EPYC).", "RPBE single point on a slab in our DFT code, with a search for lower electronic states, 2 runs (96 to 98 atoms): 19 to 27 s each on 16 vCPUs (AMD EPYC).", "searches for saddles and their ends with a learned potential, and not DFT (98 atoms): 17 s on one shared H100.", "rev-vdW-DF2 force constants of an adsorbate by finite differences in our DFT code (98 atoms): 759 s on 16 vCPUs (Intel Xeon)."]}